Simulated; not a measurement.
{"formula": "Mg3Sb2", "space_group": "P-3m1", "property": "the gap in a hybrid made for molecules, with unscreened exchange at long range", "method": {"name": "a long-range corrected hybrid, starting from the crystal as relaxed in r²SCAN+rVV10", "program": "dft", "settings": {"hybrid": "LC-wPBE"}, "run_in": "LC-ωPBE", "as_run": ["The DFT code calculated the crystal as relaxed in r²SCAN+rVV10, with no atom moved, in LC-ωPBE, which has no exact exchange at short range and 100% at long range, on PBE."], "in_general": "CAM-B3LYP (Yanai et al., 2004) and LC-ωPBE (Vydrov and Scuseria, 2006) lack a crystal's screening. Spin–orbit coupling and zero-point motion are left out. Allowing for those, in our tests CAM-B3LYP's gaps were 1 to 3 eV too wide in semiconductors and main-group oxides, and LC-ωPBE's 4 to 5, reaching 5 and 7 with partly filled d shells. CAM-B3LYP was within about 1 eV in alkali halides and alkaline-earth fluorides. The DFT code gives the levels and the moments. Our own scripts find the band edges, taking levels between the k-mesh's points from a like hybrid of shorter range."}, "notes": ["The DFT code calculated the crystal as relaxed in r²SCAN+rVV10, with no atom moved, in LC-ωPBE, which has no exact exchange at short range and 100% at long range, on PBE."], "structure": {"cell": {"a": 4.554, "c": 7.216}, "sites": [["Mg", "1a", 0, 0, 0], ["Mg", "2d", "1/3", "2/3", 0.3666], ["Sb", "2d", "1/3", "2/3", 0.7721]], "relaxed_in": "r²SCAN+rVV10", "starting_structure": "a measured one from the Crystallography Open Database"}, "values": {"band_gap_by_LC-ωPBE_in_eV": 4.32}, "notes_on_the_results": {"notes": ["Band gap (LC-ωPBE): 4.32 eV, indirect, from Γ to K. The least direct gap is 5.83 eV, at Γ. r²SCAN+rVV10's own gap is 0.56 eV, and its least direct gap is 1.76 eV."]}, "run_times": {"this_calculation": ["LC-ωPBE single point (5 atoms, 144 k-points): 20 s on 16 vCPUs (AMD EPYC).", "The DFT code, double-range-separated hybrid single point with band energies (5 atoms, 144 k-points, bands at 2 k-points): 16 s on 16 vCPUs (AMD EPYC).", "Together these used 9.6 vCPU-minutes."]}}